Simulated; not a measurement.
{"formula": "CsMgCrF6", "space_group": "P312", "property": "Bader charges", "method": {"name": "r²SCAN+U (U = 1 eV on Cr), with Bader's analysis of the density", "program": "our DFT code", "known_error": "In our tests on over 100 crystals, our DFT code's and VASP's mean charges of an element differed by 0.01 e in the median, and by about 0.3 e at most, in perchlorates, where our DFT code's match a calculation with all the electrons."}, "notes": ["A Bader charge is not an oxidation state: in a salt it's usually smaller, and in an alloy it also counts how the atoms share the space.", "Our own script averages the atoms' charges, and gives any maximum of the density on a bond between two like atoms of a non-metal or metalloid to those atoms.", "The remaining notes are on the crystal's structure and ground state.", "In our tests on five chlorides and bromides, the gap in r²SCAN with a U was up to 1.5 eV too narrow. We have tested no fluoride, whose gap may be several eV too narrow.", "r²SCAN+U can choose the wrong magnetic order, or give one to a crystal that really has none."], "caution": "The crystal's structure or ground state is in some doubt; see the notes after the results.", "structure": {"cell": {"a": 5.239, "c": 6.565}, "sites": [["Cs", "1a", 0, 0, 0], ["Mg", "1d", "1/3", "2/3", 0.5], ["Cr", "1f", "2/3", "1/3", 0.5], ["F", "6l", 0.3834, 0.0108, 0.3374]], "relaxed_in": "r²SCAN+U (U = 1 eV on Cr)", "starting_structure": "a calculated one from the Alexandria database"}, "values": {"mean_charges_e": {"Cs": 0.95, "Mg": 1.79, "Cr": 2.05, "F": -0.8}, "mean_basin_volumes_Å3": {"Cs": 36.7, "Mg": 4.5, "Cr": 7.6, "F": 15.9}}, "ground_state": {"method": "r²SCAN+U", "program": "our DFT code", "energy_above_hull_meV_per_atom": 17, "magnetic_order": "ferromagnetic", "kind_of_order_is_decided_in_this_method": false}, "notes_on_the_results": {"notes": ["The basins leave out 8% of the cell, where the density is under 0.001 electrons per bohr³.", "The remaining notes are on the crystal's structure and ground state.", "The magnetic order is undecided, since the lowest states are too close to rank with confidence."]}, "run_times": {"this_property": ["Our DFT code, r²SCAN+U single point with Bader charges (9 atoms, 294 k-points, spin-polarised): 52 s on 4 vCPUs (Intel Xeon)."]}}